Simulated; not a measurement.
{"formula": "Lu2Si2O7", "space_group": "P4_32_12", "property": "surface energy and band edges", "of": {"face": "(1 0 0)", "termination": "O (out of LuSiO2), with half a plane of O at 0.19 Å, half a plane of O at 0.98 Å and LuSiO at 1.24 Å beneath it as cut"}, "method": {"name": "r²SCAN on a slab, with HSE06 for the band edges that are marked so", "program": "dft", "known_error": "In our tests on ten faces, ionisation energies were on average 0.4 eV off in HSE06 and 0.8 in r²SCAN, and up to 1.1 and 1.7 too low (MgO), and seven faces' affinities 0.3 and 0.4 eV off on average, and up to 0.9 and 1.2; the surface energy is untested."}, "notes": ["The band edges are the crystal's own, and leave out the face's states in the gap.", "The cut isn't flat, but goes round some atoms.", "The cut breaks 17.9 Lu–O (2.16 to 2.49 Å) bonds per nm², for the two new faces together.", "The slab is bare and stoichiometric. A learned potential (PET-OMat) chose its cut and starting positions, from which r²SCAN relaxed it, with its middle held. A reconstruction may have been missed.", "The remaining notes are on the crystal's structure and ground state.", "A real form can lie above another if it is made at high pressure or temperature. DFT can also misrank two forms, as r²SCAN puts rutile above anatase, and hcp Co above bcc.", "The gap in r²SCAN is typically 20 to 30% too narrow, by our tests."], "caution": "The crystal's structure or ground state is in some doubt; see the notes after the results.", "structure": {"cell": {"a": 6.556, "c": 11.953}, "sites": [["Lu", "8b", 0.1247, 0.3523, 0.3841], ["Si", "8b", 0.0987, 0.1528, 0.8721], ["O", "4a", 0.185, 0.185, 0], ["O", "8b", 0.0286, 0.0684, 0.6248], ["O", "8b", 0.0535, 0.6649, 0.3238], ["O", "8b", 0.1385, 0.3058, 0.2017]], "relaxed_in": "r²SCAN", "starting_structure": "a measured one from the Crystallography Open Database", "slab": {"atoms": 132, "thickness_A": 19.7, "surface_cell": {"a": 6.56, "b": 11.95, "gamma": 90.0}}}, "values": {"surface_energy_J_per_m2": 1.82, "ionisation_energy_eV": 8.47, "electron_affinity_eV": 2.59, "ionisation_energy_hse06_eV": 9.34, "electron_affinity_hse06_eV": 2.31, "gap_at_face_eV": 2.26, "filled_surface_states_above_valence_top_eV": 2.65, "empty_surface_states_below_conduction_bottom_eV": 0.96, "tensile_surface_stress_averaged_over_directions_N_per_m": 1.6, "outer_atoms_move_out_from_slab_middle_A": {"O": 0.02}}, "ground_state": {"method": "r²SCAN", "program": "dft", "energy_above_hull_meV_per_atom": 9, "magnetic_order": "none"}, "notes_on_the_results": {"notes": ["The remaining notes are on the crystal's structure and ground state.", "The crystal lies 9 meV per atom above another structure of this formula, a measured one (COD 8100597) in space group C2/m."]}, "run_times": {"this_property": ["The learned potential PET-OMat, first guess at the structure, which DFT may not use (44 atoms): 11 s on 4 vCPUs (AMD EPYC).", "The learned potential PET-OMat, screening and relaxations of candidate slabs, 4 runs: from 4.5 min (at most 128 atoms, 1 face) to 28 min (at most 200 atoms, 9 faces) on 16 vCPUs, summing to 47 min.", "r²SCAN relaxation in a fixed cell, 6 runs (cell with vacuum): from 26 s (44 atoms, 9 k-points, 6 steps) to 1.7 min (132 atoms, 6 k-points, 7 steps) on 16 vCPUs (AMD EPYC), summing to 7.3 min.", "r²SCAN single point, 8 runs (cell with vacuum): from 22 s (44 atoms, 16 k-points) to 1.9 min (132 atoms, 8 k-points) on 16 vCPUs (AMD EPYC), summing to 7.2 min.", "r²SCAN single point, 4 runs (44 atoms): from 31 s (4 k-points, cell with vacuum) to 62 s (40 k-points) on 4 vCPUs (AMD EPYC), summing to 3.0 min.", "r²SCAN single point with band energies, 3 runs (cell with vacuum): from 1.7 min (88 atoms, 16 k-points, bands at 16 k-points) to 3.5 min (132 atoms, 8 k-points, bands at 14 k-points) on 16 vCPUs (AMD EPYC), summing to 8.4 min.", "r²SCAN single point with band energies, 2 runs (44 atoms, 18 k-points, bands at 1 k-point): 22 to 23 s each on 4 vCPUs (AMD EPYC).", "HSE06 single point with band energies (44 atoms, 18 k-points, bands at 2 k-points): 64 s on 16 vCPUs (AMD EPYC).", "HSE06 single point, 3 runs (cell with vacuum): from 41 s (44 atoms, 4 k-points) to 2.5 min (88 atoms, 4 k-points) on 16 vCPUs (AMD EPYC), summing to 4.5 min.", "Together these used 20 vCPU-hours.", "These runs were for 3 cuts of its faces together."]}}